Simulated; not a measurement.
{"property": "hyperfine couplings of a paramagnetic defect, as ESR and ENDOR would see them", "host": "zinc-blende GaP", "formula": "GaP", "defect": "an interstitial P", "symbol": "P_i", "charge": 0, "spin_S": "1/2", "method": "Every coupling is calculated by DFT, and not measured, in the plane-wave PAW program VASP 6.6.1 (a patched build), with the tensors as in Szász, Hornos, Marsman and Gali (Phys. Rev. B 88, 075202). Each is under its method's name: the screened hybrid HSE06; DD-PBE0, an unscreened hybrid with a share of 1/ε∞ = 0.107 of exact exchange (with ε∞ from r²SCAN in our DFT code); the meta-GGA r²SCAN; or the GGA PBEsol. With less exact exchange a trapped carrier tends to spread further. The cell has 216 sites, on r²SCAN's lattice from our DFT code, with one mean-value k-point, a cutoff of 280 eV and the PAW files Ga_GW and P_GW. The starting structure and the spin came from an earlier search over sites, shapes and spins, in r²SCAN and HSE06 in our DFT code. HSE06 relaxed it at that spin, aiming at forces under 0.05 eV/Å. Each method was then made self-consistent at that one structure and spin, from HSE06's orbitals. To show the one k-point's error, which is probably smaller in the hybrids, PBEsol was also run on a 2×2×2 Monkhorst–Pack mesh. It leaves out the frozen core's polarisation at Ga and P. No quadrupole coupling is given for Ga, as the field gradient there depends too much on the PAW file or on spin–orbit coupling. The calculation is scalar-relativistic, with no spin–orbit coupling, and so has no g shift and no orbital term. It has no vibrations either. Nuclear spins, moments and abundances are from EasySpin's table, after Stone (IAEA INDC(NDS)-0658 and 0650).", "lab_check": "For nuclei other than transition-metal guests' own, the method passed its check against 73 measured couplings of 45 centres: HSE06's median error in a coupling's size was 7%, with 65 within 30%. DD-PBE0's was 7%, r²SCAN's 10% and PBEsol's 19%. HSE06's median error in 16 measured quadrupole couplings' sizes was 8%, and 58 of 71 centres had the point group of their source's model. Signs weren't checked, and many of the measured values were read from abstracts or from others' tables. Another 8 measured centres have no finished calculation.", "known_error": "In tests in HSE06 on a few centres, the largest coupling of the atom with the most spin changed by up to 7% in a cell twice as large (5 centres, in SiC, AlN, Si₃N₄ and HfO₂), by up to 3% with a higher cutoff and finer grids (9 centres), and by under 1% when relaxed further (10). In the first two of those tests, weaker couplings changed by up to 11% and 6%. All of those were at the Γ point. For five more centres in smaller cells of InGaZnO₄, In₂O₃ and ZnO, three of them at a mean-value point, the higher cutoff and finer grids changed none by over 4%. In narrower gaps the spin reaches further, and the errors are larger: for Se⁺ in Si, in PBEsol, 512 sites on a mesh changed the nearest Si's coupling by about 20%, and a weaker one by over a factor of two. Each PAW file was tested on a few small radicals or free ions, against all-electron X2C in PySCF in the same functional, with the coupling's operator by our own code. Each isotope below has VASP's error in a for the worst test with s-like spin, and for the worst with pure p or d spin, whose a comes from polarisation alone, where there was such a test. Those errors are percentages of the all-electron HSE06 value, and a positive one lies on the side away from zero. With p or d spin, much of r²SCAN's and PBEsol's difference from HSE06 in a is this error in the core's treatment, so b and the atoms' spins compare the functionals more fairly. The field gradients weren't tested in that way. Quadrupole couplings of B, Zn, Ga, Ge and In may be somewhat off. Searching 47 defects again, with three times the random moves, found a state that was over 0.1 eV lower at 5 of their 154 stable charges (3%), all in oxides.", "definitions": "Couplings are for H = S·A·I, with the state's whole spin S, and include the sign of the isotope's magnetic moment. The isotropic part a is the contact term. The axial part b is half of the dipolar principal value of largest size, so an axial tensor has a + 2b along its axis and a − b across it. At g = 2, 28.0 MHz splits a line by 1 mT. Vzz is the electric field gradient's principal value of largest size, and η is |Vxx − Vyy|/|Vzz|. In the methods other than HSE06, b and Vzz are from the principal values whose axes lie nearest to HSE06's. An atom's spin is the net spin, in electrons, of all the space that is nearer to it than to any other atom, so a vacancy's is shared among its neighbours. The parts by angular momentum are those within its PAW sphere, which misses much of a diffuse orbital and can take in some of a neighbour's. Places are in Å from the defect's middle. They and the axes are in the Cartesian frame of the primitive cell below. A small v is a vacancy.", "structure_in_HSE06": {"in_words": "One P lies between the sites, with 1 P at 2.10 Å and 1 Ga at 2.24 Å. Of the host's other atoms, these have drawn apart: Ga–P from 2.36 to 3.70 Å.", "atoms_as_element_x_y_z_spin": ["P 0.00 0.00 0.00 0.54", "P -1.49 -0.06 1.48 0.13", "Ga 0.68 2.02 -0.67 0.01", "Ga 0.41 -1.18 2.49 0.02", "Ga -2.49 -1.18 -0.40 0.02", "P 1.95 0.43 -1.95 0.02", "P -0.97 -2.38 -1.77 0.02", "P 1.78 -2.38 0.97 0.02", "Ga 0.43 -0.98 -3.11 0.01", "Ga 3.12 -0.98 -0.43 0.01"]}, "spin_on_all_atoms_by_element": {"HSE06": {"Ga": 0.13, "P": 0.87}, "DD-PBE0": {"Ga": 0.14, "P": 0.86}, "r²SCAN": {"Ga": 0.12, "P": 0.88}, "PBEsol": {"Ga": 0.17, "P": 0.83}, "PBEsol on the mesh": {"Ga": 0.17, "P": 0.83}}, "isotopes": {"³¹P": {"I": "1/2", "γ/2π_MHz/T": 17.251, "natural_abundance_percent": 100.0, "tests_on_radicals": {"with s-like spin": {"all_electron_a_in_HSE06_MHz": 1159, "VASP's_error_percent": {"HSE06": 2, "r²SCAN": -4, "PBEsol": 3}}, "with pure p spin": {"all_electron_a_in_HSE06_MHz": 131, "VASP's_error_percent": {"HSE06": 14, "r²SCAN": -21, "PBEsol": 31}}, "VASP's_error_in_b_in_HSE06_percent": -1}}, "⁶⁹Ga": {"I": "3/2", "γ/2π_MHz/T": 10.248, "Q_barn": 0.171, "natural_abundance_percent": 60.108, "tests_on_radicals": {"with s-like spin": {"all_electron_a_in_HSE06_MHz": 1783, "VASP's_error_percent": {"HSE06": 1, "r²SCAN": -4, "PBEsol": 1}}, "with pure p spin": {"all_electron_a_in_HSE06_MHz": -310, "VASP's_error_percent": {"HSE06": 6, "r²SCAN": 39, "PBEsol": 2}}, "VASP's_error_in_b_in_HSE06_percent": 3}}}, "about_the_shells": "No symmetry was imposed on the runs. The approximate point group has those of the crystal's operations that keep the nearby atoms within 0.07 Å (0.2 Å in a flexible network, if its bonds match), and the main spins and their couplings within 15%, in HSE06 or on a mesh if one was run. Spins and tensors are averaged over it, since the supercell and its k-point often have less symmetry than the defect. Where they split like nuclei by more than that, the group found is too low. A shell is the nuclei of one element that lie about as far from the defect's middle and whose principal values match within about 5% of the largest, by symmetry or by chance. Its values are their mean, and its place, neighbours and axis are those of one of them. Only the defect's own atoms, those with the most spin and the most strongly coupled are given, and none that lies nearly as close to the defect's image in the next cell. The values are for one frozen structure, whose spin can be gathered on fewer atoms than ESR finds. A real centre that hops or tunnels between like distortions shows their average, and one on another of the host's sites may differ.", "approximate_point_group": "Cs", "shells": [{"nucleus": "³¹P", "count": 1, "role": "the defect's own and the one with the most spin in HSE06", "place_Å": "0.00 0.00 0.00", "neighbours": "1 P at 2.10 Å and 1 Ga at 2.24 Å", "spin_on_each_atom": {"HSE06": 0.545, "DD-PBE0": 0.516, "r²SCAN": 0.535, "PBEsol": 0.469, "PBEsol on the mesh": 0.469}, "spin_in_its_sphere_in_HSE06": {"s": 0.009, "p": 0.293, "d": 0.002}, "isotropic_a_MHz": {"HSE06": 67.0, "r²SCAN": 134, "PBEsol": 73.6, "PBEsol on the mesh": 74.8}, "axial_b_MHz": {"HSE06": 195, "DD-PBE0": 185, "r²SCAN": 191, "PBEsol": 167, "PBEsol on the mesh": 167}, "principal_values_in_HSE06_MHz": [456, -129, -126], "axis_of_b_in_HSE06": "0.71 0.00 0.71"}, {"nucleus": "³¹P", "count": 2, "place_Å": "-0.97 -2.38 -1.77", "from_the_nearest_atom_with_the_most_spin_Å": 3.12, "neighbours": "4 Ga at 2.36 to 2.39 Å", "spin_on_each_atom": {"HSE06": 0.023, "DD-PBE0": 0.024, "r²SCAN": 0.024, "PBEsol": 0.025, "PBEsol on the mesh": 0.026}, "spin_in_its_sphere_in_HSE06": {"s": 0.005, "p": 0.01, "d": 0.001}, "isotropic_a_MHz": {"HSE06": 110, "DD-PBE0": 112, "r²SCAN": 118, "PBEsol": 118, "PBEsol on the mesh": 120}, "axial_b_MHz": {"HSE06": 6.98, "DD-PBE0": 7.08, "r²SCAN": 7.14, "PBEsol": 7.23, "PBEsol on the mesh": 7.28}, "principal_values_in_HSE06_MHz": [124, 104, 103], "axis_of_b_in_HSE06": "-0.18 0.93 0.31"}, {"nucleus": "³¹P", "count": 1, "place_Å": "-1.49 -0.06 1.48", "from_the_nearest_atom_with_the_most_spin_Å": 2.1, "neighbours": "1 P at 2.10 Å and 3 Ga at 2.31 to 2.41 Å", "spin_on_each_atom": {"HSE06": 0.134, "DD-PBE0": 0.134, "r²SCAN": 0.135, "PBEsol": 0.131, "PBEsol on the mesh": 0.131}, "spin_in_its_sphere_in_HSE06": {"s": 0.002, "p": 0.071, "d": 0.003}, "isotropic_a_MHz": {"r²SCAN": 33.5}, "axial_b_MHz": {"HSE06": 53.2, "DD-PBE0": 52.2, "r²SCAN": 51.5, "PBEsol": 49.3, "PBEsol on the mesh": 49.6}, "principal_values_in_HSE06_MHz": [112, -52.3, -42.0], "axis_of_b_in_HSE06": "0.71 0.00 0.71"}, {"nucleus": "³¹P", "count": 2, "place_Å": "-0.99 -2.50 3.80", "from_the_nearest_atom_with_the_most_spin_Å": 4.66, "neighbours": "4 Ga at 2.33 to 2.37 Å", "spin_on_each_atom": {"HSE06": 0.029, "DD-PBE0": 0.03, "r²SCAN": 0.031, "PBEsol": 0.031, "PBEsol on the mesh": 0.031}, "spin_in_its_sphere_in_HSE06": {"s": 0.004, "p": 0.015}, "isotropic_a_MHz": {"HSE06": 75.8, "DD-PBE0": 75.0, "r²SCAN": 82.1, "PBEsol": 78.8, "PBEsol on the mesh": 77.9}, "axial_b_MHz": {"HSE06": 10.2, "DD-PBE0": 10.6, "r²SCAN": 10.6, "PBEsol": 10.8, "PBEsol on the mesh": 10.8}, "principal_values_in_HSE06_MHz": [96.2, 65.9, 65.3], "axis_of_b_in_HSE06": "0.46 0.67 -0.59"}, {"nucleus": "⁶⁹Ga", "count": 1, "place_Å": "0.68 2.02 -0.67", "from_the_nearest_atom_with_the_most_spin_Å": 2.24, "neighbours": "4 P at 2.24 to 2.40 Å", "spin_on_each_atom": {"HSE06": 0.01, "DD-PBE0": 0.012, "r²SCAN": 0.007, "PBEsol": 0.014, "PBEsol on the mesh": 0.014}, "spin_in_its_sphere_in_HSE06": {"s": -0.004, "p": -0.012, "d": 0.017}, "isotropic_a_MHz": {"HSE06": -52.3, "DD-PBE0": -45.5, "r²SCAN": -44.0, "PBEsol": -39.2, "PBEsol on the mesh": -39.1}, "axial_b_MHz": {"HSE06": -3.17, "DD-PBE0": -2.82, "r²SCAN": -3.67, "PBEsol": -2.38, "PBEsol on the mesh": -2.44}, "principal_values_in_HSE06_MHz": [-58.7, -49.3, -49.0], "axis_of_b_in_HSE06": "-0.62 -0.47 0.62"}, {"nucleus": "³¹P", "count": 2, "place_Å": "-0.95 3.17 -1.84", "from_the_nearest_atom_with_the_most_spin_Å": 3.79, "neighbours": "4 Ga at 2.32 to 2.36 Å", "spin_on_each_atom": {"HSE06": 0.016, "DD-PBE0": 0.016, "r²SCAN": 0.017, "PBEsol": 0.017, "PBEsol on the mesh": 0.017}, "spin_in_its_sphere_in_HSE06": {"s": 0.002, "p": 0.008}, "isotropic_a_MHz": {"HSE06": 46.4, "DD-PBE0": 46.6, "r²SCAN": 51.2, "PBEsol": 50.4, "PBEsol on the mesh": 50.6}, "axial_b_MHz": {"HSE06": 5.67, "DD-PBE0": 5.79, "r²SCAN": 6.03, "PBEsol": 5.89, "PBEsol on the mesh": 5.85}, "principal_values_in_HSE06_MHz": [57.7, 40.8, 40.6], "axis_of_b_in_HSE06": "-0.42 0.79 -0.45"}, {"nucleus": "⁶⁹Ga", "count": 2, "place_Å": "3.14 -3.76 2.31", "from_the_nearest_atom_with_the_most_spin_Å": 5.42, "neighbours": "4 P at 2.36 to 2.37 Å", "spin_on_each_atom": {"HSE06": 0.01, "DD-PBE0": 0.01, "r²SCAN": 0.01, "PBEsol": 0.011, "PBEsol on the mesh": 0.011}, "spin_in_its_sphere_in_HSE06": {"s": 0.002, "p": 0.007}, "isotropic_a_MHz": {"HSE06": 23.7, "DD-PBE0": 24.8, "r²SCAN": 25.3, "PBEsol": 25.7, "PBEsol on the mesh": 25.9}, "axial_b_MHz": {"HSE06": 2.98, "DD-PBE0": 3.02, "r²SCAN": 3.2, "PBEsol": 3.06, "PBEsol on the mesh": 3.07}, "principal_values_in_HSE06_MHz": [29.6, 20.8, 20.6], "axis_of_b_in_HSE06": "0.63 -0.46 0.63"}, {"nucleus": "⁶⁹Ga", "count": 2, "place_Å": "-2.49 -1.18 -0.40", "from_the_nearest_atom_with_the_most_spin_Å": 2.78, "neighbours": "4 P at 2.33 to 2.41 Å", "spin_on_each_atom": {"HSE06": 0.016, "DD-PBE0": 0.018, "r²SCAN": 0.015, "PBEsol": 0.022, "PBEsol on the mesh": 0.022}, "spin_in_its_sphere_in_HSE06": {"p": -0.007, "d": 0.018}, "isotropic_a_MHz": {"HSE06": 12.8, "DD-PBE0": 22.1, "r²SCAN": 18.7, "PBEsol": 32.6, "PBEsol on the mesh": 31.3}, "axial_b_MHz": {"HSE06": -2.98, "DD-PBE0": -2.32, "r²SCAN": -3.14, "PBEsol": -1.54, "PBEsol on the mesh": -1.57}, "principal_values_in_HSE06_MHz": [18.5, 13.1, 6.86]}], "agreement_between_methods": {"about": "Each is against HSE06. The overlap is 1 − Σ|s − s′|/Σ(|s| + |s′|) over all atoms, and is 1 where their spins are the same. The counts and the mean are over the shells above that have a principal value of 5 MHz or more in HSE06, and the mean is of the changes' sizes, in the principal value whose axis lies nearest to that of HSE06's largest.", "DD-PBE0": {"overlap_of_the_atoms'_spins": 0.97, "shells_with_the_same_sign_of_a": "8 of 8", "same_strongest_shell": true, "mean_change_in_the_largest_principal_value_percent": 10}, "r²SCAN": {"overlap_of_the_atoms'_spins": 0.98, "shells_with_the_same_sign_of_a": "8 of 8", "same_strongest_shell": true, "mean_change_in_the_largest_principal_value_percent": 14}, "PBEsol": {"overlap_of_the_atoms'_spins": 0.92, "shells_with_the_same_sign_of_a": "8 of 8", "same_strongest_shell": true, "mean_change_in_the_largest_principal_value_percent": 20}}, "host_crystal": {"space_group": "F-43m", "primitive_cell_Å": ["2.7260 -2.7260 0.0000", "-2.7260 0.0000 -2.7260", "2.7260 2.7260 0.0000"], "supercell_matrix": [[-3, -6, -3], [-3, 0, 3], [-3, 0, -3]], "nearest_image_Å": 16.4}, "run_times": ["a rough start in PBEsol or PBEsol+U, an HSE06 relaxation, and the couplings in HSE06 and then in the three other methods, and in PBEsol on a mesh, in VASP (217 atoms): 4,029 s on 32 vCPUs (Intel Xeon)."]}